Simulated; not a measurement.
{"formula": "Zr4TaAl3", "space_group": "I4/mcm", "property": "Bader charges", "method": {"name": "r²SCAN, with Bader's analysis of the density", "program": "our DFT code", "known_error": "In our tests on over 100 crystals, our DFT code's and VASP's mean charges of an element differed by 0.01 e in the median, and by about 0.3 e at most, in perchlorates, where our DFT code's match a calculation with all the electrons."}, "notes": ["Sites are numbered by element in the order of the structure's list, and are given only where an element's atoms differ by 0.05 e or more.", "A Bader charge is not an oxidation state: in a salt it's usually smaller, and in an alloy it also counts how the atoms share the space.", "Our own script averages the atoms' charges, and gives any maximum of the density on a bond between two like atoms of a non-metal or metalloid to those atoms.", "Electrons between the atoms, as in an electride, count as an atom's unless the density has a maximum there.", "The values leave out spin–orbit coupling.", "The remaining notes are on the crystal's structure and ground state.", "r²SCAN can give a metal moments that are too large, or that the real one lacks, and can choose the wrong order."], "values": {"mean_charges_e": {"Zr": 0.96, "Ta": -0.4, "Al": -1.15}, "charges_of_unlike_sites_e": {"Al1": -1.25, "Al2": -1.09}, "mean_basin_volumes_Å3": {"Zr": 17.8, "Ta": 22.3, "Al": 22.0}}, "structure": {"cell": {"a": 10.903, "c": 5.36}, "sites": [["Zr", "16k", 0.0806, 0.2235, 0], ["Ta", "4b", 0, 0.5, 0.25], ["Al", "4a", 0, 0, 0.25], ["Al", "8h", 0.1577, 0.6577, 0]], "relaxed_in": "r²SCAN", "starting_structure": "a calculated one, made by putting other elements into a structure from the Materials Project or the Crystallography Open Database and relaxing it with the learned potential PET-OMat"}, "ground_state": {"method": "r²SCAN", "program": "our DFT code", "energy_above_hull_meV_per_atom": 37, "magnetic_order": "antiferromagnetic"}, "run_times": {"this_property": ["Our DFT code, r²SCAN single point with Bader charges (32 atoms, 160 k-points, spin-polarised): 80 s on 16 vCPUs (AMD EPYC)."]}}